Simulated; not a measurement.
{"formula": "LaPdZn2Al", "space_group": "Imm2", "property": "optical response and colour of a metal", "method": {"name": "r²SCAN", "program": "dft", "known_error": "In our tests on 21 metals, its reflectance near 633 nm missed the measured one by 4 percentage points in the median, but by 19 to 28 in copper, TiN and AuAl₂, and in an earlier test by 38 in VN."}, "notes": ["The spectrum is that of independent particles, without local fields or spin–orbit coupling. The free electrons' damping isn't calculated, but taken as 0.1 eV. The transitions between bands are smeared by 0.1 eV, and their lifetimes, which would smooth peaks and dips, are left out.", "A reflectance is a flat surface's at normal incidence, and the colour is that of its mirror reflection in daylight. They and ε are means over polarisations. The film is free-standing and has that mean ε, and the sunlight is AM1.5G. The sphere is far smaller than the wavelength, and a value for a range is a mean over photon energy.", "r²SCAN misplaces the f levels of La, so the transitions from or to them are unreliable.", "The lowest plasmon is taken as the first energy at which ε₁ rises through zero with an ε₂ under 2, or under 5 if that zero is sharp. The strongest peak of energy loss can lie far higher. Over 8 eV ε₁ often grazes zero, so the plasmon can be many eV wide, and another zero could have counted. Its energy hasn't been tested against measurement."], "values": {"unscreened_plasma_energy_of_free_electrons_eV": 5.13, "least_unscreened_plasma_energy_over_polarisations_eV": 4.17, "polarisation_of_plasmon_and_onset": "along a", "lowest_plasmon_eV": 12.5, "interband_onset_eV": null, "reflectance_percent": {"450 nm": 58, "550 nm": 58, "633 nm": 60, "650 nm": 61}, "permittivity_at_633_nm": {"ε1": -7.3, "ε2": 13}, "interband_ε2": {"0.5 eV": 87, "0.75 eV": 66, "1 eV": 43, "1.25 eV": 25, "1.5 eV": 16, "2 eV": 12, "3 eV": 6.8, "5 eV": 6.2}, "plasmonic_quality_−ε1/ε2_at_633_nm": 0.58, "colour_CIELAB": {"L*": 81, "a*": -1, "b*": 1, "C*": 2}, "sunlight_absorbed_by_an_opaque_piece_percent": 32, "daylight_through_a_10_nm_film_percent": 31, "width_of_hyperbolic_range_eV": 0.0, "absorption_of_a_small_sphere_in_water_um2_per_um3": {"400 to 700 nm": 25, "700 to 1350 nm": 4.4}, "mean_interband_ε2_from_800_to_2500_nm": 45}, "structure": {"cell": {"a": 4.152, "b": 4.306, "c": 11.019}, "sites": [["La", "2a", 0, 0, 0], ["Pd", "2a", 0, 0, 0.378], ["Zn", "2a", 0, 0, 0.6119], ["Zn", "2b", 0, 0.5, 0.2466], ["Al", "2b", 0, 0.5, 0.7492]], "relaxed_in": "r²SCAN", "starting_structure": "a calculated one from the Alexandria database"}, "ground_state": {"method": "r²SCAN", "program": "dft", "energy_above_hull_meV_per_atom": 57, "magnetic_order": "none"}, "notes_on_the_results": {"notes": ["The free electrons' plasma energy is 5.13 eV (6.0 along a, 5.0 along b and 4.2 along c). The plasmon is given for light polarised along a, where the crystal conducts best. With the transitions between bands, the lowest plasmon lies at 12.50 eV, where that polarisation's ε₁ rises through zero and ε₂, with the free electrons' part, is 0.86.", "Up to 8 eV, the mean ε₂ of the transitions between bands has a local peak of 9.6 at 4.2 eV. For light polarised along a, the ε₂ of the transitions between bands is already over 1 at 0.3 eV, the lowest energy that is looked at, so no onset is given. A clear window, in which it stays under 1 just above the plasmon, is looked for only where the plasmon lies under 5 eV.", "At 633 nm, by axis, ε is −9.9 + 12i along a, −9.3 + 15i along b and −2.6 + 11i along c. Depending on the polarisation, it reflects 66% along a, 64% along b and 49% along c, a contrast of 17 points.", "Between 0.5 and 5 eV, a small sphere of it in water absorbs with its most prominent peak at 3.00 eV, where its cross-section for each volume is 46 μm² per μm³ and ε is −3.7 + 5.6i for the polarisation that absorbs most. By 5 eV that cross-section has risen further, to 83. The sphere's plasmon needs ε₁ near −3.5 and a small ε₂.", "From 3.39 eV to 4.25 eV, ε₁ is negative for one polarisation and positive for another, and that is the widest of several such stretches. But to count as hyperbolic it has to be larger in size than ε₂ in both, and no such range is 0.05 eV wide. Within that stretch it comes nearest at 4.07 eV, where ε is −1.6 + 8.2i along a, −2.1 + 8.8i along b and 2.4 + 11i along c."]}, "run_times": {"this_property": ["r²SCAN single point with independent-particle optics (5 atoms, 576 k-points, 76 bands, k·p interpolation between the k-points): 73 s on 4 vCPUs (AMD EPYC)."]}}